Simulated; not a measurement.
{"material": "amorphous SiO₂/largely crystalline HfO₂ with an oxide layer of 50% Lu and 50% Ti", "family": "dipole layers between amorphous silica and largely crystalline hafnia", "design": {"dopant": "Lu", "codopant": "Ti", "share": 50}, "added_cations_1e14_per_cm2": {"Lu": 3.63, "Ti": 3.63}, "method": "Learned potentials made this structure. NEP89 quenched the two films, and PET-MAD relaxed them, and then, with every mass set to 25 u, melted the middle of the stack at 5000 K, held it at 3200 K for 4.5 ps, cooled it to 1400 K in 9 ps and then to 100 K, and relaxed it. r²SCAN at 500 eV (PAW, Γ point, dipole correction) then relaxed it for up to 12 steps, towards 0.12 eV/Å. Atoms tagged 0 stayed where the potentials put them, and those tagged 2 moved as one body. The undoped stacks' and crystalline oxides' values were calculated beforehand in the DFT code, with the same PAW files. A threshold shift is the vacuum step of a blank, which is the same stack with a layer of HfO₂, less this stack's.", "check_against_measurements": "This method missed its check: for six elements, differences between mean shifts were 0.32 V off, where 0.25 was allowed and predicting no change gives 0.44. That supports a large change's direction, and not its size. The other quantities are unchecked. No measured shift was compared for Lu. Measured with Ti alone, in other stacks: about +0.25 V for 1 nm of its oxide (Maeng et al., Applied Physics Letters 96, 082905, 2010).", "limits": "There is no silicon channel, gate metal or fixed charge, and the layer was put at the interface by hand. The potentials have no explicit long-range electrostatics. PET-MAD's energies favour large dipoles more than r²SCAN's do, so it probably exaggerates differences between layers. The slab's free faces can set its gap. The melt's height is fixed by an assumed volume for each oxide, which the added thickness mostly repeats.", "note": "This is one small glass. Its step scatters from glass to glass by 0.6 to 1.2 V, depending on the layer, so only the mean of many is a prediction. A state's shares are as the DFT code divides it among the atoms, and another division would give other shares.", "zero_of_the_shifts": "The blank only adds HfO₂ to HfO₂, which should shift nothing, yet its vacuum step lies 0.26 ± 0.05 V from that of the stack with no layer, for an unknown cause. So the zero of these shifts is unsure by about that much, and those from the blank were mostly more negative than the measured ones. This layer's mean shift is negative from the blank and positive from the stack with no layer, so the calculation doesn't show which way it moves a threshold.", "threshold_shift_of_all_cells_V": {"mean": -0.128, "standard_error": 0.069, "cells": 127, "mean_from_the_stack_with_no_layer": 0.135}, "r2SCAN": {"vacuum_step_hafnia_less_silica_eV": -1.903, "slab_gap_eV": 3.075, "highest_filled_state_shares": {"Si": 0.03, "O": 0.91, "Hf": 0.01, "Ti": 0.0, "Lu": 0.05}, "lowest_empty_state_shares": {"Si": 0.0, "O": 0.19, "Hf": 0.04, "Ti": 0.76, "Lu": 0.01}, "threshold_shift_V": 0.051, "largest_force_left_eV_per_angstrom": 0.075, "dopants": {"Lu": {"effective_coordination_number": 5.17, "oxygen_bond_angstrom": 2.183, "share_of_its_oxygens_on_Si": 0.5, "share_of_its_oxygens_on_Hf": 0.73}, "Ti": {"effective_coordination_number": 4.65, "oxygen_bond_angstrom": 1.897, "share_of_its_oxygens_on_Si": 0.32, "share_of_its_oxygens_on_Hf": 0.63}}, "Si_O_Si_bridges": 39, "oxygens_on_one_Si": 19, "O_O_bonds": 0}, "structure_from_the_learned_potentials": {"cell_angstrom": [10.5, 10.5, 29.0], "elements": "Si Si Si O O O O O Si O O O O O O O O O Si O Si O O O Si O O O O O Si O Si O O Si Si O Si Si Si O O O Si O O O Si O O Si O Si Si O O O O O O O O Si O O O Si Si O Si Si Hf O O Hf Hf O Hf O O O O O O Hf O Hf O Hf Hf O O Hf Hf O O O O Hf O O Hf O O O O Hf Hf Hf O Hf O O O O O Hf O O O O O Hf O Hf Hf O Hf O O O Hf O Hf O O O O O Hf O O O O Ti Lu O O Lu O O O Lu Lu O O O Ti Ti O O O Ti O O", "tags": "1010001100100101101101001010101101011000111101100110110100011001010110001221222122211212222212121222111211211122111121211121212211112222212111211111111111111111111111", "positions_angstrom": [[5.046, 9.504, 10.807], [5.356, 6.507, 5.905], [5.465, 1.704, 9.248], [4.18, 5.397, 5.744], [1.628, 4.806, 5.673], [1.114, 8.47, 7.839], [4.831, 2.771, 10.226], [5.888, 4.651, 11.868], [8.049, 5.33, 6.117], [6.78, 2.412, 8.57], [1.032, 3.352, 9.819], [6.089, 2.103, 6.053], [2.906, 4.525, 7.968], [9.572, 7.089, 16.73], [0.042, 10.028, 6.041], [9.656, 1.705, 10.26], [2.74, 5.768, 16.114], [6.75, 5.894, 5.312], [2.846, 5.602, 9.203], [5.902, 9.349, 12.198], [1.043, 8.726, 6.247], [5.336, 8.198, 9.865], [2.514, 9.02, 5.688], [9.442, 9.755, 8.373], [0.589, 1.826, 9.536], [4.476, 9.098, 7.591], [3.433, 9.602, 11.138], [7.927, 3.803, 6.625], [9.044, 9.679, 13.86], [8.487, 1.21, 6.822], [0.379, 4.71, 10.436], [0.859, 9.002, 10.32], [0.017, 8.71, 8.997], [3.84, 3.235, 12.537], [3.513, 2.834, 6.031], [0.018, 10.482, 13.597], [5.91, 0.949, 15.121], [0.571, 7.324, 5.587], [4.574, 1.642, 6.404], [4.758, 7.742, 8.425], [9.73, 2.589, 18.524], [9.399, 4.968, 9.772], [5.629, 0.314, 10.06], [1.241, 9.902, 12.629], [0.358, 5.767, 6.026], [1.697, 0.912, 10.315], [2.604, 2.469, 16.331], [5.62, 6.753, 7.488], [9.351, 6.058, 8.551], [1.41, 5.853, 9.924], [1.704, 6.437, 13.605], [4.083, 9.208, 6.01], [3.762, 5.094, 10.429], [0.844, 5.044, 13.566], [9.804, 0.37, 7.244], [9.569, 7.452, 9.313], [4.896, 7.964, 5.286], [0.142, 5.61, 7.646], [4.504, 1.344, 8.009], [2.864, 3.663, 19.877], [0.713, 0.158, 15.024], [0.369, 1.413, 7.949], [4.37, 0.25, 5.587], [4.584, 3.978, 11.266], [9.456, 5.36, 5.29], [0.339, 4.729, 12.067], [3.315, 7.041, 8.592], [1.847, 9.998, 11.113], [9.066, 1.82, 11.76], [8.207, 6.273, 7.437], [3.06, 4.377, 6.345], [7.349, 2.369, 7.034], [2.787, 7.082, 17.944], [9.875, 5.208, 23.658], [6.379, 8.014, 23.713], [2.957, 2.154, 18.424], [1.129, 9.166, 23.282], [9.877, 10.457, 23.659], [8.126, 3.915, 23.287], [6.434, 1.906, 16.272], [1.127, 7.696, 21.892], [1.126, 5.171, 21.7], [2.876, 5.208, 23.653], [9.534, 3.8, 19.64], [8.112, 7.14, 18.817], [2.877, 1.332, 22.183], [6.981, 9.559, 17.745], [8.129, 9.164, 23.286], [6.374, 2.765, 23.714], [6.376, 1.328, 22.189], [1.127, 3.916, 23.281], [8.125, 2.444, 21.9], [6.412, 3.79, 19.823], [2.878, 6.582, 22.183], [8.158, 10.218, 19.372], [4.636, 10.421, 21.701], [10.05, 1.173, 19.801], [2.878, 8.018, 23.709], [4.632, 5.172, 21.702], [4.628, 3.915, 23.284], [9.502, 9.493, 17.797], [2.944, 6.241, 19.88], [1.043, 4.686, 19.698], [8.128, 7.695, 21.897], [4.201, 8.572, 18.616], [6.458, 9.031, 20.041], [8.126, 5.168, 21.703], [6.307, 2.382, 18.24], [6.176, 7.723, 18.419], [0.955, 10.163, 19.563], [4.63, 7.696, 21.895], [9.875, 1.329, 22.186], [1.324, 8.289, 18.712], [8.422, 3.186, 12.194], [4.26, 0.966, 14.934], [6.141, 6.311, 20.031], [8.126, 10.419, 21.704], [3.591, 2.944, 14.466], [6.376, 5.206, 23.661], [9.748, 9.014, 20.087], [4.562, 3.479, 18.054], [4.784, 6.159, 17.74], [1.126, 10.421, 21.699], [8.718, 5.315, 16.255], [9.88, 8.017, 23.71], [4.827, 10.203, 19.649], [4.631, 9.166, 23.284], [1.125, 2.444, 21.892], [7.958, 5.22, 19.59], [0.934, 2.89, 18.437], [6.427, 1.08, 19.934], [10.036, 6.252, 20.019], [6.378, 6.579, 22.187], [4.628, 2.446, 21.894], [9.876, 6.58, 22.185], [6.378, 10.456, 23.662], [2.878, 10.458, 23.652], [7.291, 5.221, 14.88], [2.875, 2.768, 23.707], [8.337, 1.723, 18.252], [4.625, 4.85, 19.567], [4.64, 0.975, 18.097], [9.878, 2.767, 23.711], [2.878, 0.765, 20.083], [5.007, 4.121, 15.028], [5.65, 5.813, 15.813], [8.254, 8.921, 16.125], [7.993, 0.578, 11.743], [1.775, 0.426, 17.894], [6.847, 3.728, 13.373], [6.472, 1.513, 13.662], [4.757, 6.836, 14.658], [6.61, 9.972, 14.994], [1.162, 4.083, 16.367], [2.476, 0.02, 16.008], [6.831, 7.186, 16.445], [7.418, 4.673, 17.672], [10.229, 5.055, 14.781], [2.931, 6.988, 14.866], [7.218, 10.254, 13.085], [1.197, 5.633, 17.98], [10.17, 1.399, 12.889], [1.795, 3.86, 14.213], [9.94, 7.719, 18.59], [9.659, 3.572, 17.002], [2.717, 8.355, 16.088]]}, "structure_after_r2SCAN": {"cell_angstrom": [10.5, 10.5, 29.0], "elements": "Si Si Si O O O O O Si O O O O O O O O O Si O Si O O O Si O O O O O Si O Si O O Si Si O Si Si Si O O O Si O O O Si O O Si O Si Si O O O O O O O O Si O O O Si Si O Si Si Hf O O Hf Hf O Hf O O O O O O Hf O Hf O Hf Hf O O Hf Hf O O O O Hf O O Hf O O O O Hf Hf Hf O Hf O O O O O Hf O O O O O Hf O Hf Hf O Hf O O O Hf O Hf O O O O O Hf O O O O Ti Lu O O Lu O O O Lu Lu O O O Ti Ti O O O Ti O O", "tags": "1010001100100101101101001010101101011000111101100110110100011001010110001221222122211212222212121222111211211122111121211121212211112222212111211111111111111111111111", "positions_angstrom": [[5.029, 9.508, 10.776], [5.356, 6.507, 5.905], [5.465, 1.709, 9.237], [4.18, 5.397, 5.744], [1.628, 4.806, 5.673], [1.114, 8.47, 7.839], [4.809, 2.798, 10.172], [5.908, 4.684, 11.768], [8.049, 5.33, 6.117], [6.78, 2.412, 8.57], [1.024, 3.359, 9.821], [6.089, 2.103, 6.053], [2.906, 4.525, 7.968], [9.614, 7.289, 16.582], [0.042, 10.028, 6.041], [9.638, 1.703, 10.197], [2.717, 5.924, 15.957], [6.75, 5.894, 5.312], [2.829, 5.611, 9.187], [5.862, 9.338, 12.175], [1.043, 8.726, 6.247], [5.345, 8.197, 9.859], [2.514, 9.02, 5.688], [9.442, 9.755, 8.373], [0.59, 1.835, 9.52], [4.476, 9.098, 7.591], [3.418, 9.606, 11.099], [7.927, 3.803, 6.625], [9.012, 9.673, 13.737], [8.487, 1.21, 6.822], [0.36, 4.724, 10.397], [0.832, 9.02, 10.332], [0.017, 8.71, 8.997], [3.855, 3.272, 12.472], [3.513, 2.834, 6.031], [-0.027, 10.489, 13.525], [5.893, 1.048, 14.976], [0.571, 7.324, 5.587], [4.574, 1.642, 6.404], [4.758, 7.742, 8.425], [9.695, 2.743, 18.347], [9.375, 4.951, 9.746], [5.617, 0.328, 10.061], [1.264, 9.933, 12.634], [0.358, 5.767, 6.026], [1.688, 0.93, 10.318], [2.552, 2.576, 16.185], [5.62, 6.753, 7.488], [9.351, 6.058, 8.551], [1.389, 5.865, 9.891], [1.673, 6.599, 13.455], [4.083, 9.208, 6.01], [3.735, 5.129, 10.424], [0.832, 5.198, 13.47], [9.804, 0.37, 7.244], [9.575, 7.448, 9.317], [4.896, 7.964, 5.286], [0.142, 5.61, 7.646], [4.504, 1.344, 8.009], [2.845, 3.803, 19.701], [0.561, 0.171, 14.996], [0.369, 1.413, 7.949], [4.37, 0.25, 5.587], [4.589, 4.008, 11.201], [9.456, 5.36, 5.29], [0.291, 4.794, 12.018], [3.315, 7.041, 8.592], [1.841, 10.012, 11.098], [9.028, 1.826, 11.68], [8.207, 6.273, 7.437], [3.06, 4.377, 6.345], [7.349, 2.369, 7.034], [2.776, 7.243, 17.781], [9.853, 5.346, 23.475], [6.356, 8.153, 23.53], [2.941, 2.287, 18.264], [1.107, 9.304, 23.099], [9.855, 10.596, 23.476], [8.104, 4.053, 23.104], [6.424, 2.066, 16.077], [1.105, 7.834, 21.709], [1.103, 5.31, 21.517], [2.854, 5.346, 23.471], [9.506, 3.932, 19.485], [8.111, 7.23, 18.631], [2.855, 1.47, 22.001], [6.999, 9.689, 17.581], [8.107, 9.303, 23.104], [6.352, 2.903, 23.531], [6.354, 1.467, 22.006], [1.104, 4.054, 23.099], [8.102, 2.582, 21.717], [6.384, 3.922, 19.659], [2.856, 6.72, 22.001], [8.138, 10.376, 19.224], [4.613, 10.559, 21.518], [10.008, 1.307, 19.653], [2.856, 8.156, 23.526], [4.61, 5.31, 21.519], [4.605, 4.054, 23.101], [9.532, 9.678, 17.69], [2.946, 6.391, 19.708], [1.02, 4.809, 19.532], [8.106, 7.833, 21.715], [4.202, 8.709, 18.433], [6.446, 9.163, 19.859], [8.104, 5.307, 21.521], [6.283, 2.531, 18.056], [6.183, 7.864, 18.235], [0.912, 10.297, 19.378], [4.608, 7.834, 21.713], [9.853, 1.468, 22.004], [1.311, 8.412, 18.575], [8.433, 3.213, 12.111], [4.245, 1.081, 14.804], [6.127, 6.452, 19.849], [8.104, 10.558, 21.521], [3.586, 3.081, 14.386], [6.354, 5.344, 23.478], [9.715, 9.133, 19.944], [4.541, 3.62, 17.88], [4.784, 6.306, 17.55], [1.103, 10.559, 21.517], [8.679, 5.528, 16.112], [9.858, 8.155, 23.527], [4.809, 10.337, 19.467], [4.609, 9.304, 23.102], [1.103, 2.583, 21.71], [7.928, 5.333, 19.42], [0.9, 3.008, 18.283], [6.403, 1.218, 19.756], [10.029, 6.383, 19.849], [6.356, 6.717, 22.005], [4.606, 2.584, 21.711], [9.854, 6.719, 22.002], [6.355, 10.594, 23.48], [2.856, 10.596, 23.469], [7.296, 5.338, 14.722], [2.853, 2.906, 23.525], [8.315, 1.867, 18.079], [4.605, 4.996, 19.388], [4.627, 1.117, 17.917], [9.855, 2.905, 23.528], [2.862, 0.9, 19.903], [4.995, 4.271, 14.917], [5.655, 5.953, 15.649], [8.338, 9.081, 15.982], [7.948, 0.595, 11.64], [1.762, 0.547, 17.732], [6.86, 3.778, 13.286], [6.458, 1.562, 13.507], [4.743, 6.984, 14.517], [6.597, 10.076, 14.903], [1.125, 4.227, 16.233], [2.423, 0.155, 15.838], [6.911, 7.287, 16.272], [7.373, 4.792, 17.504], [10.22, 5.226, 14.684], [2.914, 7.139, 14.714], [7.19, 10.264, 12.986], [1.205, 5.758, 17.828], [10.131, 1.396, 12.806], [1.809, 4.033, 14.105], [9.922, 7.861, 18.459], [9.618, 3.752, 16.86], [2.699, 8.503, 15.942]]}, "run_times": ["melt and quench of 2 cells with the learned potential PET-MAD, 64 runs (166 atoms): 2,174 to 5,168 s each on 4 vCPUs (AMD EPYC, Intel Xeon).", "r²SCAN relaxation, 128 runs (166 atoms): 127 to 1,199 s each on 16 vCPUs (AMD EPYC, Intel Xeon).", "HSE06 single point, 3 runs (166 atoms): 508 to 997 s each on 16 vCPUs (AMD EPYC, Intel Xeon)."]}